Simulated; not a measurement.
{"formula": "BaGa2Sb2", "space_group": "R-3m", "property": "Mössbauer parameters", "of": {"nucleus": "121Sb"}, "method": {"name": "r²SCAN+rVV10", "program": "dft", "known_error": "These runs use's own PAW data, which differ from the ground state's."}, "notes": ["The parameters are for atoms at rest. Velocities are for the γ ray of 37.13 keV. The coupling is eQVzz, for the ground level's tabulated quadrupole moment Q of −543 mb (Stone, IAEA, INDC(NDS)-0833, 2021).", "Spin–orbit coupling is left out, which can move the gradients at and beside Sb. In our tests it moved some heavy elements' by next to nothing, and Bi's in Bi₂Se₃ by over half.", "The remaining notes are on the crystal's structure and ground state.", "The ground state's two gaps alone don't show whether spin–orbit coupling has inverted the bands."], "caution": "The crystal's structure or ground state is in some doubt; see the notes after the results.", "structure": {"cell": {"a": 4.424, "c": 27.201}, "sites": [["Ba", "3a", 0, 0, 0], ["Ga", "6c", 0, 0, 0.4553], ["Sb", "6c", 0, 0, 0.2468]], "relaxed_in": "r²SCAN+rVV10", "starting_structure": "a calculated one from the Alexandria database"}, "values": {"sites": {"Sb": {"isomer_shift_mm_per_s": 0.74, "quadrupole_coupling_mm_per_s": 7.31, "Vzz_1e21_V_per_m2": -16.7, "asymmetry": 0, "Vzz_axis": "along c"}}}, "ground_state": {"method": "r²SCAN+rVV10", "program": "dft", "energy_above_hull_meV_per_atom": 60, "magnetic_order": "none"}, "notes_on_the_results": {"notes": ["By Löwdin's projections in the DFT code, Sb's valence shell holds 1.45 s and 3.56 p electrons, of which the p orbital along the axis of Vzz holds 1.31 electrons, and the two across it 1.12 each on average. These counts move charge from anions to cations, so they compare only between sites with like neighbours, and to about 0.03 electron. In our tests an imbalance of under 0.2 electron followed the gradient poorly. In a few test crystals an s electron was worth about −19 mm/s of shift, and a p electron +1.", "The isomer shift is against InSb, from the density at the nucleus by a straight line that is fitted to the measured shifts of 16 sites. How well it ranks similar crystals hasn't been tested.", "The remaining notes are on the crystal's structure and ground state.", "The crystal lies 60 meV per atom above another structure of this formula, a measured one (COD 4319982) in space group Pnma.", "The ground state's bands, in r²SCAN+rVV10, touch or overlap only slightly, and that functional can close a real gap."]}, "run_times": {"this_property": ["r²SCAN+rVV10 single point with electric field gradients (5 atoms, 2,700 k-points): 27 s on 4 vCPUs (Intel Xeon).", "r²SCAN+rVV10 single point with electric field gradients on a coarser k-mesh as a check (5 atoms, 1,350 k-points): 20 s on 4 vCPUs (Intel Xeon).", "r²SCAN+rVV10 single point (5 atoms, 338 k-points): 23 s on 4 vCPUs (Intel Xeon).", "Together these used 4.7 vCPU-minutes."]}}